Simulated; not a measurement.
{"formula": "Sc3WO7", "space_group": "C222_1", "property": "surface energy and band edges", "of": {"face": "(1 1 0)", "terminations": ["half a plane of O, with 2 O at 1.36 Å and O at 1.53 Å beneath it as cut", "half a plane of O, with 2 O at 0.18 Å, 2 Sc at 0.76 Å, 2 Sc at 1.18 Å, 2 O at 1.76 Å, 2 O at 1.97 Å and 2 O at 3.37 Å beneath it as cut"]}, "method": {"name": "r²SCAN+U (U = 3 eV on W) on a slab, with HSE06 for the band edges that are marked so", "program": "dft", "known_error": "Magnets with a gap are untested, and on ten faces of other crystals ionisation energies were on average 0.8 eV too low in r²SCAN and 0.4 eV off in HSE06, and up to 1.7 and 1.1 too low. No slab in those tests had a U."}, "notes": ["The slab was started in the crystal's magnetic order, and no other was tried at the face.", "The band edges are the crystal's own, and leave out the face's states in the gap, which either side may hold.", "The moments are sizes, for each element's outermost atoms, however deep those lie. Each is within a sphere whose radius is about 0.4 of its atom's shortest bond, so a change in that bond at the face changes the value by that alone.", "The cut leaves half of one plane on each side, and a face that ends in a whole plane can have very different values.", "The cut breaks 18.6 Sc–O (2.07 to 2.83 Å) and 2.3 W–O (1.99 Å) bonds per nm², for the two new faces together.", "The slab's two sides differ, so its energy and stress are their means, and any pair of numbers is in the order of the terminations.", "The slab is bare and stoichiometric. A learned potential (PET-OMat) chose its cut and starting positions, from which r²SCAN+U relaxed it, with its middle held. A reconstruction may have been missed.", "The values leave out spin–orbit coupling.", "The remaining notes are on the crystal's structure and ground state.", "The gap in r²SCAN+U may be too narrow, but a U on Mo or W can also open a gap in a crystal that is really a metal.", "The magnetic orders were compared without spin–orbit coupling, which is strong on W, and can change which is lowest.", "r²SCAN+U can choose the wrong magnetic order, or give one to a crystal that really has none.", "A U can give moments to a compound with one d electron that really has none, as it does the metal SrVO₃, and VO₂, whose ions really pair."], "caution": "Some of these results are doubtful; see the notes after them.", "values": {"mean_surface_energy_J_per_m2": 0.96, "ionisation_energy_eV": [6.05, 5.3], "electron_affinity_eV": [4.3, 3.55], "ionisation_energy_hse06_eV": [5.76, 5.02], "electron_affinity_hse06_eV": [4.26, 3.52], "filled_surface_states_above_valence_top_eV": 0.39, "mean_tensile_surface_stress_averaged_over_directions_N_per_m": 2.1, "outer_atoms_move_out_from_slab_middle_A": [{"O": -0.2}, {"O": -0.09}], "moment_within_spheres_of_topmost_atoms_μB": [{"W": 0.35}, {"W": 0.4}], "their_moment_within_spheres_in_the_crystal_μB": [{"W": 0.4}, {"W": 0.4}]}, "structure": {"cell": {"a": 7.186, "b": 9.994, "c": 7.003}, "sites": [["Sc", "4a", 0.0388, 0, 0], ["Sc", "8c", 0.2306, 0.2637, 0.7556], ["W", "4a", 0.5041, 0, 0], ["O", "4b", 0, 0.1309, 0.25], ["O", "4b", 0, 0.5895, 0.25], ["O", "4b", 0, 0.8606, 0.25], ["O", "8c", 0.1915, 0.3689, 0.0398], ["O", "8c", 0.2111, 0.3769, 0.4696]], "relaxed_in": "r²SCAN+U (U = 3 eV on W)", "starting_structure": "a calculated one from the Alexandria database", "slab": {"atoms": 132, "thickness_A": 17.5, "surface_cell": {"a": 9.32, "b": 9.32, "gamma": 82.6}}}, "ground_state": {"method": "r²SCAN+U", "program": "dft", "energy_above_hull_meV_per_atom": 76, "magnetic_order": "antiferromagnetic", "kind_of_order_is_decided_in_this_method": false}, "notes_on_the_results": {"notes": ["Relaxed in a learned potential, the crystal itself gains a little by distorting, which may have lowered this surface energy by up to 0.05 J/m².", "In HSE06 the crystal and the slab may have their open shells in different states, so its band edges are less sure.", "In the slab's middle, the orbitals that have a U started from the crystal's own filling. Near its faces they went on from a thinner slab's, which had started from that too. The free atoms were slightly shaken. Some or all of the outer W ions ended in another filling than the crystal's. The outer ions' other fillings weren't searched, and one may lie lower.", "Another cut of this face gives 0.97 J/m², as the mean of its two sides.", "The remaining notes are on the crystal's structure and ground state.", "The lowest calculated mixture of competing phases rests on the fitted energy of W, with which that metal's compounds are usually off by 0.1 eV for each of its atoms, and seldom by over 0.3. Alloys and other metal-rich compounds of W are left out in r²SCAN+U, and one of them might lower the mixture.", "In its magnetic order, a distortion shifts atoms by up to 0.01 Å, which is averaged out in the structure that is given.", "A U works against bonds between atoms of Mo or W, and favours moments in their place: in our tests with r²SCAN, it removed the pairs of MoO₂'s measured structure, and took the real La₂Mo₂O₇ from 9 to 67 meV per atom above the hull. Here such atoms have moments and lie near enough to bond, so those moments, the structure and any gap may be false, and the crystal may seem more stable than it is."]}, "run_times": {"this_property": ["The learned potential PET-OMat, first guess at the structure, which DFT may not use (44 atoms): 17 s on 4 vCPUs (AMD EPYC).", "The learned potential PET-OMat, screening and relaxations of candidate slabs, 4 runs: from 3.8 min (at most 96 atoms, 1 face) to 21 min (at most 200 atoms, 8 faces) on 16 vCPUs, summing to 36 min.", "r²SCAN+U single point, 26 runs (spin-polarised): from 43 s (44 atoms, 27 k-points) to 59 min (264 atoms, 3 k-points, cell with vacuum) on 16 vCPUs (Intel Xeon), summing to 3.2 h.", "r²SCAN+U relaxation in a fixed cell, 13 runs (spin-polarised): from 1.7 min (44 atoms, 27 k-points, 6 steps) to 19 min (132 atoms, 6 k-points, cell with vacuum, 18 steps) on 16 vCPUs, summing to 1.8 h.", "r²SCAN+U relaxation in a fixed cell, 2 runs (264 atoms, 3 k-points, spin-polarised, cell with vacuum): 15 min (8 steps) and 27 min (9 steps) on 32 vCPUs (Intel Xeon).", "r²SCAN+U single point with band energies, 7 runs (spin-polarised): from 15 s (44 atoms, 16 k-points, bands at 1 k-point) to 32 min (264 atoms, 3 k-points, bands at 11 k-points, cell with vacuum) on 16 vCPUs (Intel Xeon), summing to 2.0 h.", "HSE06 single point (44 atoms, 16 k-points, spin-polarised): 3.0 min on 16 vCPUs (Intel Xeon).", "HSE06 single point (44 atoms, 16 k-points, spin-polarised): 1.8 min on 32 vCPUs (Intel Xeon).", "PBEsol+U single point (44 atoms, 6 k-points, spin-polarised): 41 s on 4 vCPUs (Intel Xeon Platinum 8488C).", "PBEsol+U single point (44 atoms, 6 k-points, spin-polarised): 3 s on one H100 GPU.", "PBEsol+U search for the lowest filling of the orbitals (44 atoms, 6 k-points, spin-polarised, light settings): 79 s on 16 vCPUs (Intel Xeon).", "HSE06 single point, out of memory (176 atoms, 2 k-points, spin-polarised, cell with vacuum): 35 s on 16 vCPUs (Intel Xeon).", "HSE06 single point, 5 runs (spin-polarised, cell with vacuum): from 91 min (88 atoms, 4 k-points) to 11 h (176 atoms, 2 k-points) on 32 vCPUs (Intel Xeon), summing to 19 h.", "Together these used 749 vCPU-hours and 3 s of an H100.", "These runs were for 6 cuts of its faces together."]}}